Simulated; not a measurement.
{"reaction": "Ir(mmp)3 → Ir(mmp)2 + mmp", "what": "Loss of mmp from tris(1-methoxy-2-methyl-2-propoxo)iridium as a radical, in the gas", "ligands": {"mmp": "1-methoxy-2-methyl-2-propoxo"}, "about": "Each species is calculated as one uncharged molecule in vacuum, in its lowest form found, whatever its form in a real solid, liquid or vapour. Molecules are chosen to fill series, and some have never been made.", "series": ["Loss of mmp from M(mmp)3 as a radical, in the gas", "Loss of X from IrX3 as a radical, in the gas"], "method": {"program": "The DFT code, in Gaussian basis sets, with all electrons and scalar relativity (X2C).", "structures": "Shapes, conformers and spins were searched with the learned potential OrbMol-v2. The lowest few of each spin were then relaxed in PBE0-D3(BJ), which also gave the harmonic vibrations. That used x2c-TZVPPall on C and H, and the energies' basis on other atoms.", "energies": "Single points on those structures, each with a search for lower electronic states, in x2c-TZVPPall (quadruple zeta from K on) with added diffuse functions, and with no counterpoise correction. Open shells are unrestricted, and so is a singlet where that lowers it. Each species has the spin that is lowest in ωB97M-V, which is the main method. ωB97M(2) is a double hybrid. Its second-order term can fail badly for a partly filled d shell, above all in the first row.", "thermal_terms": "An ideal gas at 1 bar, of rigid rotors with PBE0-D3(BJ)'s unscaled harmonic vibrations. The entropy of modes under about 100 cm⁻¹ is damped by Grimme's formula. Only one conformer counts, so entropies and free energies of floppy molecules are rough. All the methods share these terms, and the spin–orbit shift.", "charges_and_bond_orders": "Intrinsic charges and spin populations come from the DFT code's own form of intrinsic atomic orbitals, and bond orders are Wiberg–Mayer indices in similar orbitals.", "spin_orbit_coupling": "Its shift is that of self-consistent two-component PBE0, in a triple-zeta basis with spin–orbit core potentials on heavy atoms. A light degenerate radical has its first-order lowering instead, and a free F, Cl or Br atom has its hydride's shift plus that lowering (an atom's from the DFT code's built-in PBE atom)."}, "check_against_measurements": "This reaction counts as unchecked, as the check had too few cases like it. On 30 measured transition metals' bond enthalpies (nearly all to F, Cl or methyl, and none of them to Zr or Hf), ωB97M-V is off by a mean of 18 kJ/mol (4.8%), and passes the marks that were set beforehand.", "check_of_the_search": "Of 139 random reactions that were searched again, with 2.5 times the effort and other random starts, 0 of 263 species and 2 of 32 saddles came out over 4 kJ/mol lower. The largest fall in a barrier was 41 kJ/mol (13%). The reaction enthalpies moved by a mean of 0.1 kJ/mol (0.04%). That leaves out 1 whose repeat hadn't ended.", "products_less_reactants": {"enthalpy_at_298_K_kJ_per_mol": {"ωB97M-V": 243.1, "PBE0-D3(BJ)": 209.9, "r²SCAN-D4": 205.6, "ωB97M(2)": 256.6}, "agreement": "The 4 values agree on its sign. They span 51 kJ/mol, or 21% of ωB97M-V's.", "its_parts_kJ_per_mol": {"ωB97M-V electronic energy": 250.6, "spin–orbit shift": 2.6, "PBE0-D3(BJ) zero-point energy": -12.7, "heating to 298 K": 2.5}, "PBE0-D3(BJ)_entropy_at_298_K_J_per_mol_K": 239, "ωB97M-V_Gibbs_energy_at_1_bar_kJ_per_mol": {"298 K": 172, "500 K": 123, "700 K": 75}, "D3(BJ)_dispersion's_part_of_PBE0's_value_kJ_per_mol": 46.2}, "the_broken_bond_in_PBE0-D3(BJ)": {"ligand": "mmp", "binds": "by 2 of its 2 possible donor atoms", "distances_Å": {"Ir–O": [2.041, 2.137]}, "sum_of_those_bonds'_orders": 0.73, "ligand's_intrinsic_charge_e": -0.45, "ligand's_Bader_charge_e": -0.55, "electronic_energy_to_part_the_unrelaxed_fragments_kJ_per_mol": 469, "their_relaxation_afterwards_kJ_per_mol": {"the rest": -229, "the ligand": -22}}, "ceilings_on_the_rate": {"method": "A rough ceiling, as no path was searched: the equilibrium constant, times the rate at which the two products would rejoin if every collision of hard spheres 5 Å across did so, and at most kT/h. A barrier to rejoining, a change of spin or the need to line up makes the real rate lower, perhaps by powers of ten. It's the forward rate alone, in the high-pressure limit, so a small molecule at a reactor's pressure can be far slower, and a surface far faster. The rates aren't checked against measurements, and an error of 10 kJ/mol changes one 8-fold at 300 °C. The methods share their entropies, whose error can be tenfold too, and isn't in the spread.", "200 °C": {"log10_of_the_rate_per_s": {"ωB97M-V": -4.7, "PBE0-D3(BJ)": -1.0, "r²SCAN-D4": -0.5, "ωB97M(2)": -6.2}, "spread_across_methods_in_powers_of_ten": 5.6, "in_ωB97M-V": {"set_by": "the products' parting", "ΔH_kJ_per_mol": 241, "log10_of_the_prefactor_of_exp(−ΔH/RT)_per_s": 22.0}}, "300 °C": {"log10_of_the_rate_per_s": {"ωB97M-V": 0.0, "PBE0-D3(BJ)": 3.0, "r²SCAN-D4": 3.4, "ωB97M(2)": -1.3}, "spread_across_methods_in_powers_of_ten": 4.7, "in_ωB97M-V": {"set_by": "the products' parting", "ΔH_kJ_per_mol": 240, "log10_of_the_prefactor_of_exp(−ΔH/RT)_per_s": 21.8}}, "400 °C": {"log10_of_the_rate_per_s": {"ωB97M-V": 3.2, "PBE0-D3(BJ)": 5.8, "r²SCAN-D4": 6.1, "ωB97M(2)": 2.1}, "spread_across_methods_in_powers_of_ten": 4.0, "in_ωB97M-V": {"set_by": "the products' parting", "ΔH_kJ_per_mol": 239, "log10_of_the_prefactor_of_exp(−ΔH/RT)_per_s": 21.7}}}, "species": [{"species": "Ir(mmp)3", "name": "tris(1-methoxy-2-methyl-2-propoxo)iridium", "formula": "C15H33IrO6", "spin": "singlet", "spins_tried": ["singlet", "triplet", "quintet"], "starts_relaxed": {"by the learned potential": 46, "by DFT, until clearly higher": 4}, "in_PBE0-D3(BJ)": {"bonds_to_the_centre": [{"ligand": "mmp", "count": 1, "binds": "by 2 of its 2 possible donor atoms", "distances_Å": {"Ir–O": [2.03, 2.056]}, "sum_of_those_bonds'_orders": 0.86, "ligand's_intrinsic_charge_e": -0.4}, {"ligand": "mmp", "count": 1, "binds": "by 2 of its 2 possible donor atoms", "distances_Å": {"Ir–O": [2.041, 2.137]}, "sum_of_those_bonds'_orders": 0.73, "ligand's_intrinsic_charge_e": -0.45}, {"ligand": "mmp", "count": 1, "binds": "by 2 of its 2 possible donor atoms", "distances_Å": {"Ir–O": [1.977, 2.061]}, "sum_of_those_bonds'_orders": 0.99, "ligand's_intrinsic_charge_e": -0.31}], "angles_degrees": {"O–Ir–O": [80, 82, 84, 88, 89, 91, 94, 95, 96, 170, 174, 175]}, "centre's_charge_e": {"intrinsic": 1.17, "Bader": 1.49}, "dipole_moment_D": 3.36, "highest_filled_level_eV": -4.49, "orbital_gap_eV": 4.17, "zero_point_energy_kJ_per_mol": 1261.9, "entropy_at_298_K_J_per_mol_K": 715, "strongest_harmonic_infrared_bands_[cm⁻¹,km/mol]": [[982, 259], [1207, 119], [3035, 117], [3045, 154], [3054, 185]], "atoms_Å": "Ir 0.000 0.000 0.000; O -1.822 0.725 0.527; C -2.143 0.484 1.865; C -3.530 -0.148 1.943; C -2.128 1.788 2.665; C -1.160 -0.513 2.481; O 0.188 -0.192 2.038; C 1.125 -1.180 2.479; H -4.262 0.550 1.533; H -3.823 -0.389 2.969; H -3.547 -1.058 1.342; H -2.742 2.530 2.151; H -2.526 1.649 3.673; H -1.114 2.181 2.752; H -1.375 -1.522 2.128; H -1.161 -0.475 3.574; H 0.813 -2.162 2.121; H 2.082 -0.930 2.033; H 1.164 -1.152 3.570; O 1.907 -0.625 -0.374; C 2.773 0.410 -0.703; C 4.189 0.001 -0.310; C 2.737 0.725 -2.201; C 2.404 1.655 0.103; O 0.999 1.888 -0.068; C 0.517 3.016 0.638; H 4.449 -0.912 -0.847; H 4.241 -0.213 0.759; H 4.927 0.770 -0.554; H 1.741 1.038 -2.512; H 3.450 1.508 -2.473; H 2.987 -0.180 -2.756; H 2.943 2.549 -0.226; H 2.594 1.486 1.169; H 0.761 2.935 1.701; H 0.972 3.921 0.227; H -0.562 3.028 0.512; O -0.800 -1.807 -0.053; C -1.013 -2.225 -1.372; C 0.253 -2.817 -1.986; C -2.132 -3.257 -1.359; C -1.492 -1.019 -2.162; O -0.521 0.047 -1.993; C -1.046 1.294 -2.443; H 1.075 -2.104 -1.919; H 0.095 -3.108 -3.029; H 0.538 -3.705 -1.420; H -3.044 -2.827 -0.940; H -1.828 -4.092 -0.726; H -2.343 -3.643 -2.359; H -2.439 -0.665 -1.747; H -1.581 -1.209 -3.235; H -1.350 1.190 -3.486; H -0.247 2.027 -2.360; H -1.891 1.584 -1.815"}}, {"species": "Ir(mmp)2", "name": "bis(1-methoxy-2-methyl-2-propoxo)iridium", "formula": "C10H22IrO4", "spin": "doublet", "⟨S²⟩_in_ωB97M-V": 0.755, "spins_tried": ["doublet", "quartet"], "starts_relaxed": {"by the learned potential": 38, "by DFT, until clearly higher": 4}, "in_PBE0-D3(BJ)": {"bonds_to_the_centre": [{"ligand": "mmp", "count": 2, "binds": "by 2 of its 2 possible donor atoms", "distances_Å": {"Ir–O": [1.945, 2.052]}, "sum_of_those_bonds'_orders": 1.02, "ligand's_intrinsic_charge_e": -0.33}], "angles_degrees": {"O–Ir–O": [82, 98, 180]}, "centre's_charge_e": {"intrinsic": 0.66, "Bader": 0.95}, "centre's_intrinsic_spin_population": 0.76, "dipole_moment_D": 0.0, "highest_filled_level_eV": -4.78, "orbital_gap_eV": 3.84, "zero_point_energy_kJ_per_mol": 840.6, "entropy_at_298_K_J_per_mol_K": 570, "strongest_harmonic_infrared_bands_[cm⁻¹,km/mol]": [[694, 194], [973, 258], [1120, 172], [1202, 187], [3038, 155]], "atoms_Å": "Ir 0.000 0.000 0.000; O 0.078 -1.606 -1.094; C 0.000 -2.812 -0.373; C 0.770 -3.884 -1.127; C -1.462 -3.215 -0.202; C 0.655 -2.593 0.983; O 0.111 -1.375 1.519; C 0.726 -0.956 2.731; H 0.313 -4.028 -2.107; H 0.761 -4.841 -0.599; H 1.804 -3.570 -1.277; H -1.924 -3.305 -1.185; H -1.559 -4.172 0.317; H -1.999 -2.449 0.359; H 1.736 -2.464 0.864; H 0.449 -3.399 1.694; H 1.798 -0.812 2.580; H 0.265 -0.010 3.003; H 0.548 -1.715 3.497; O -0.077 1.607 1.095; C 0.002 2.812 0.374; C -0.768 3.885 1.127; C 1.464 3.214 0.202; C -0.654 2.593 -0.983; O -0.111 1.375 -1.519; C -0.723 0.956 -2.732; H -0.311 4.029 2.107; H -1.802 3.572 1.277; H -0.758 4.842 0.599; H 2.001 2.447 -0.358; H 1.562 4.171 -0.318; H 1.926 3.304 1.186; H -0.448 3.399 -1.693; H -1.735 2.464 -0.864; H -1.797 0.816 -2.583; H -0.541 1.714 -3.497; H -0.265 0.009 -3.002"}}, {"species": "mmp", "name": "1-methoxy-2-methyl-2-propoxyl radical", "formula": "C5H11O2", "smiles": "COCC(C)(C)[O]", "spin": "doublet", "⟨S²⟩_in_ωB97M-V": 0.755}], "run_times": ["search over shapes, conformers and spins, with the learned potential OrbMol-v2, 3 runs (18 to 55 atoms): 52 to 1,131 s each on 4 vCPUs (AMD EPYC).", "PBE0-D3(BJ) relaxations and vibrations, in the DFT code (55 atoms): 2,076 s on 32 vCPUs (AMD EPYC).", "single points in four functionals, with PBE0's charges and bond orders, in the DFT code (55 atoms): 1,117 s on 32 vCPUs (AMD EPYC).", "PBE0-D3(BJ) relaxations and vibrations, in the DFT code (37 atoms): 5,100 s on 16 vCPUs (AMD EPYC).", "single points in four functionals, with PBE0's charges and bond orders, in the DFT code (37 atoms): 533 s on 16 vCPUs (AMD EPYC).", "PBE0-D3(BJ) relaxations and vibrations, in the DFT code (18 atoms): 111 s on 8 vCPUs (AMD EPYC).", "single points in four functionals, with PBE0's charges and bond orders, in the DFT code (18 atoms): 78 s on 8 vCPUs (AMD EPYC).", "PBE0 single points without and with spin–orbit coupling, in the DFT code, 2 runs (37 to 55 atoms): 149 to 272 s each on 16 vCPUs (AMD EPYC).", "PBE0 single points without and with spin–orbit coupling, in the DFT code (18 atoms): 130 s on 4 vCPUs (AMD EPYC).", "PBE0-D3(BJ) single points of the two unrelaxed fragments, in the DFT code (37 atoms): 70 s on 16 vCPUs (AMD EPYC)."]}